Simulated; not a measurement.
{"formula": "Sb2Te3", "space_group": "P-3m1", "property": "Bader charges", "method": {"name": "r²SCAN+rVV10, with Bader's analysis of the density", "program": "our DFT code", "known_error": "In our tests on over 100 crystals, our DFT code's and VASP's mean charges of an element differed by 0.01 e in the median, and by about 0.3 e at most, in perchlorates, where our DFT code's match a calculation with all the electrons."}, "notes": ["Sites are numbered by element in the order of the structure's list, and are given only where an element's atoms differ by 0.05 e or more.", "A Bader charge is not an oxidation state: in a salt it's usually smaller, and in an alloy it also counts how the atoms share the space.", "Our own script averages the atoms' charges, and gives any maximum of the density on a bond between two like atoms of a non-metal or metalloid to those atoms.", "The values leave out spin–orbit coupling.", "The remaining notes are on the crystal's structure and ground state.", "Without spin–orbit coupling, a narrow gap in r²SCAN+rVV10 of a compound of Sb, Te, Hg or Tl can be too wide as well as too narrow.", "With spin–orbit coupling a gap in r²SCAN+rVV10 is usually too narrow, so it needn't be nearer the real one than the gap without."], "structure": {"cell": {"a": 4.267, "c": 10.584}, "sites": [["Sb", "2d", "1/3", "2/3", 0.1876], ["Te", "1a", 0, 0, 0], ["Te", "2d", "1/3", "2/3", 0.6514]], "relaxed_in": "r²SCAN+rVV10", "starting_structure": "a calculated one from the Open Quantum Materials Database"}, "values": {"mean_charges_e": {"Sb": 0.61, "Te": -0.41}, "charges_of_unlike_sites_e": {"Te1": -0.5, "Te2": -0.36}, "mean_basin_volumes_Å3": {"Sb": 25.5, "Te": 38.6}}, "ground_state": {"method": "r²SCAN+rVV10", "program": "our DFT code", "energy_above_hull_meV_per_atom": 0, "magnetic_order": "none"}, "run_times": {"this_property": ["Our DFT code, r²SCAN+rVV10 single point with Bader charges (5 atoms, 243 k-points): 7 s on 4 vCPUs (AMD EPYC)."]}}